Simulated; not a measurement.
{"formula": "CuAsO4", "space_group": "C2/m", "property": "point defect", "of": {"defect": "interstitial Cu"}, "method": {"name": "r²SCAN+rVV10 supercell at one k-point, searched from several starting structures in PBEsol, relaxed in VASP, given its energies by single points in our DFT code, corrected for its size, and set against HSE06's band edges", "program": "VASP 6.6.1 for the supercells' structures, with our DFT code for their energies, our DFT code for the band edges and the permittivity, and pydefect 0.10.1 for the correction", "known_error": "This sort of defect wasn't checked systematically, but donors' levels deeper than 0.1 eV were 0.4 eV from measured ones on average, and anion vacancies' 0.6 eV; formation energies were 0.5 eV off for Schottky and Frenkel pairs, nearly all in halides, and a like calculation of neutral oxygen vacancies was 0.8 eV off. All those tests but the oxygen vacancies' had VASP's energies for the supercells, and not our DFT code's. The cells weren't relaxed again in our DFT code, which would usually change the energies only slightly."}, "notes": ["Charges from +3 to +1 were calculated, in a supercell of 72 atoms whose images lie 9.6 Å apart. There, at one mean-value k-point, away from Γ, VASP relaxed eight defect structures with PBEsol, and then, with r²SCAN+rVV10, the best at each charge that the defect held. A relaxation stops, often at its first step in the second functional, once it is predicted to gain under 4 meV more in the first or 8 meV in the second, and that gain is counted. One that runs out of steps may have up to 50 meV left. The size correction (after Kumagai and Oba) uses a static permittivity of 4.5 to 18.0 by axis.", "The remaining notes are on the crystal's structure and ground state.", "In our tests on oxides and fluorides of Cu or Ag that is beyond divalent, the gap in r²SCAN+rVV10 was typically 45 to 65% narrower than HSE06's, which may itself be too wide."], "caution": "Some of these results are doubtful; see the notes after them.", "values": {"host_band_gap_eV": 2.15, "stable_charges": [3, 2, 1, 0], "further_charges_may_be_stable": true, "transition_levels": [{"charges": "+3/+2", "above_valence_band_eV": 0.13, "below_conduction_band_eV": 2.02}, {"charges": "+2/+1", "above_valence_band_eV": null, "below_conduction_band_eV": null}, {"charges": "+1/0", "above_valence_band_eV": null, "below_conduction_band_eV": null}], "formation_energy_with_fermi_level_at_valence_band_top_eV": {"+3": -2.28, "+2": -2.15, "+1": null, "0": null}, "formation_energy_with_fermi_level_in_mid_gap_eV": 0.0, "growth_for_these_energies": {"chemical_potentials_from_elements_at_0_K_eV": {"Cu": -1.76}, "in_equilibrium_with": ["the phases into which the crystal would decompose, in its place", "solid CuAs₂O₆ from Alexandria", "solid Cu₃(AsO₄)₂ from the Materials Project"]}, "unpaired_electrons": {"+3": 0, "+2": 1, "+1": 0}}, "structure": {"cell": {"a": 9.242, "b": 2.711, "c": 5.917, "beta": 122.2}, "sites": [["Cu", "2a", 0, 0, 0], ["As", "2d", 0, 0.5, 0.5], ["O", "4i", 0.1514, 0, 0.586], ["O", "4i", 0.4394, 0, 0.1384]], "relaxed_in": "r²SCAN+rVV10", "starting_structure": "a calculated one from the Alexandria database"}, "ground_state": {"method": "r²SCAN+rVV10", "program": "our DFT code", "energy_above_hull_meV_per_atom": 95, "magnetic_order": "none"}, "notes_on_the_results": {"notes": ["Aligned by the mean electrostatic potential, HSE06's valence-band top lies 0.98 eV below r²SCAN+rVV10's, and its conduction-band bottom 0.45 eV above r²SCAN+rVV10's, whose gap is 0.72 eV with the supercell's settings. Unless it is said below, a deep level stays put while those edges move, so its depth changes by that edge's shift.", "The formation energies and levels are from single points in our DFT code with r²SCAN+rVV10, at the same k-point, on the structures that VASP relaxed: the perfect cell's and the defect's at charges of +3, +2 and +1. The elements' energies are our DFT code's too, as the chemical potentials are. The structures, the spins, the orbitals that decide which states count, the band masses and the relaxation that follows a capture are VASP's. So are r²SCAN's own gap and band edges above.", "The level (+1/0) isn't settled: at a charge of 0, its electron might trap itself in so polar a crystal, and no distortion that would trap it was calculated. It isn't known whether the defect can turn negative. It isn't clear whether one of its orbitals shifts with a band edge from r²SCAN to HSE06, which leaves its level (+2/+1) unsettled.", "At a charge of +3, it has 4 O at 1.85 to 1.92 Å. At a charge of +2, with one unpaired electron and 58% of the atoms' spin on one Cu, it has 4 O at 1.89 to 2.00 Å. At a charge of +1, it has 4 O at 1.88 to 2.00 Å.", "By these energies the crystal can't form from O₂ at 1000 K and 1 bar (−1.10 eV for O), so, of the growths that its competing phases allow, the one that needs the least of that gas is taken, whether or not it is the best. These energies put the crystal 90 meV per atom above its competing phases of other formulas, so it is taken as level with them, which narrows the chemical potentials' range or fixes them. From its element at 0 K, whatever else that would form, it costs 1.76 eV less.", "At a charge of +1 the defect can capture a hole from the valence-band top, which frees 1.44 eV. Its luminescence isn't settled, since its level (+2/+1) turns on whether one of its orbitals moves with a band edge, which is in doubt, so these numbers are only for information. The atoms then move, and give 0.17 eV to phonons, so the emission peaks at 1.26 eV. Of that relaxation, 0.13 eV is the correction for the cell's size, mostly for the ions' polarisation beyond it. The motion and its forces are only those within the cell. They relax too little within the cell for the phonons' energy to be told from noise, but by a classical estimate the band is 0.22 eV wide at half its height at 300 K. As it came, that energy is 54 meV, for a Huang–Rhys factor of 3.2, which is only for information. The two states' parabolas cross 2.3 eV up, which is the classical barrier to capture without light. Any error in HSE06's gap passes into these energies.", "Where Cu has a partly filled d or f shell, its levels are less sure, since r²SCAN misplaces such a shell. That near the valence-band top, and at so high a charge, (+3/+2) may not lie in the gap at all, given the error of the correction for the cell's size.", "These further numbers aren't settled. With a calculated band mass of 5.5 free-electron masses, a hydrogen-like model would bind the electron at a charge of 0 by roughly 0.64 eV, though it doesn't hold for so tight an orbit.", "These numbers aren't settled, and are only for information. With the Fermi level at the valence-band top, the formation energy came out at −0.71 eV at a charge of +1 and 1.22 eV or less at 0. A bound isn't a run's energy, but that of the next charge with a weakly bound carrier added. Counted from the valence-band top, the runs put the level (+2/+1) at 1.44 eV.", "With the Fermi level less than 1.07 eV above the valence-band top its energy is below zero, so it would form until it had pushed the Fermi level back. No growth is in equilibrium with so unstable a crystal. Its own atoms' chemical potentials are on average 0.09 eV higher than those that are used, and one element's may be many times that, which would shift the formation energies, but not the levels.", "The size correction reaches 2.2 eV, so the energy at a charge of +3 is less sure. The level (+3/+2) lies inside r²SCAN's own valence band, and would leave the gap if it moved with that edge to HSE06's. Each charge's spin was chosen at a k-point that splits degenerate levels, and in PBEsol unless another came close there, so a higher one may be the true one. Only its likeliest places were calculated, so a lower one may have been missed. Only the nearest neighbours are listed, so longer bonds may be left out.", "The remaining notes are on the crystal's structure and ground state.", "Another structure of this formula, one built by analogy with a form of AuAsO₄, in space group C2/c, lies 16 meV per atom below the crystal."]}, "run_times": {"this_property": ["Our DFT code, r²SCAN single point, 2 runs (6 atoms): 6 s (144 k-points) and 8 s (675 k-points) on 4 vCPUs (AMD EPYC).", "Our DFT code, r²SCAN single point with band energies, 3 runs (6 atoms, 400 k-points): from 7 s (bands at 33 k-points) to 16 s (bands at 498 k-points) on 4 vCPUs (AMD EPYC), summing to 31 s.", "Our DFT code, HSE06 single point with band energies (6 atoms, 240 k-points, bands at 5 k-points): 69 s on 16 vCPUs (AMD EPYC).", "Our DFT code, r²SCAN single point with band energies (6 atoms, 288 k-points, bands at 4 k-points): 8 s on 4 vCPUs (AMD EPYC).", "Our DFT code, r²SCAN DFPT Γ-point phonons, permittivity and Born charges with their ground state (6 atoms, 400 k-points, further k-points of its own for the field's response): 18 s on 16 vCPUs (AMD EPYC).", "pydefect, finite-size charge corrections, 13 runs: 2 to 3 s each on 4 vCPUs (AMD EPYC), summing to 35 s.", "Our DFT code, r²SCAN+rVV10 single point, 4 runs (1 k-point): from 13 s (72 atoms) to 51 s (73 atoms, spin-polarised, charged cell) on 4 vCPUs (Intel Xeon), summing to 1.9 min.", "Our DFT code, r²SCAN+rVV10 single point with band energies (6 atoms, 288 k-points, bands at 4 k-points): 4 s on 4 vCPUs (Intel Xeon).", "Its runs, timed or not, include those on the perfect crystal, and any on an element, but not those behind its hull of competing phases."]}}